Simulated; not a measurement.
{"formula": "LiSO3F", "space_group": "C2/m", "property": "Seebeck coefficient against doping and temperature", "of": {"carriers": "electrons"}, "method": {"name": "Boltzmann equation at a constant relaxation time, on HSE06's bands with spin–orbit coupling, as our own script fitted them to its levels and r²SCAN's", "program": "The DFT code and BoltzTraP2 26.3.1", "known_error": "In our only tests with gaps over 1 eV in r²SCAN, on three oxides and TiCoSb, whose gaps reach 2.2 eV, it fell short of all 14 measured coefficients, typically by a third."}, "notes": ["BoltzTraP2 interpolated the bands from 142 k-points that symmetry leaves distinct, and misses further points near the edges by about 1 meV.", "Each mass is that of one parabolic band with as many electrons and the same conductivity or Seebeck coefficient.", "The values without an axis are for grains of all orientations side by side. In so low a symmetry the axes are the conductivity's principal ones, which are found anew at each doping and temperature.", "While one sign of carrier conducts, the coefficient depends on how the relaxation time changes with energy, and not on its length. The second set of values has scattering in proportion to the density of states, which in doped crystals missed measurements by more, nearly always falling short, and sometimes had the wrong sign.", "The highest power factor is sought among the dopings of 10¹⁷ to 10²¹ per cm³ that give the coefficient the carriers' own sign, and leave the Fermi level within 0.5 eV of the gap.", "Doping only moves the Fermi level in the static crystal's bands, which is crude at 10²¹ per cm³. Phonon drag and polarons are left out, and whether the crystal can be so doped or so heated isn't calculated.", "The remaining notes are on the crystal's structure and ground state.", "The gap in r²SCAN+rVV10 is typically 20 to 30% too narrow, by our tests."], "caution": "Some of these results are doubtful; see the notes after them.", "values": {"net_doping_per_cm3": [1e+18, 1e+19, 1e+20, 1e+21], "seebeck_coefficient_microvolt_per_K": {"300 K": [-434, -241, -84, null], "600 K": [-524, -328, -147, null], "900 K": [-577, -380, -192, null]}, "seebeck_coefficient_with_scattering_by_density_of_states_microvolt_per_K": {"300 K": [-385, -197, -58, null], "600 K": [-476, -281, -108, null], "900 K": [-528, -331, -147, null]}, "seebeck_coefficient_by_axis_microvolt_per_K": {"best conducting": {"300 K": [-434, -241, -84, null], "600 K": [-524, -328, -147, null], "900 K": [-577, -380, -192, null]}, "second": {"300 K": [-434, -241, -85, null], "600 K": [-524, -328, -146, null], "900 K": [-577, -380, -192, null]}, "third": {"300 K": [-434, -241, -84, null], "600 K": [-524, -328, -147, null], "900 K": [-577, -379, -191, null]}}, "conductivity_over_relaxation_time_1e18_per_ohm_m_s": {"300 K": [0.044, 0.44, 4.3, null], "600 K": [0.043, 0.43, 4.2, null], "900 K": [0.042, 0.42, 4.1, null]}, "conductivity_over_relaxation_time_by_axis_1e18_per_ohm_m_s": {"best conducting": {"300 K": [0.049, 0.49, 4.8, null], "600 K": [0.048, 0.48, 4.7, null], "900 K": [0.047, 0.46, 4.6, null]}, "second": {"300 K": [0.042, 0.42, 4.1, null], "600 K": [0.041, 0.41, 4.0, null], "900 K": [0.04, 0.4, 3.9, null]}, "third": {"300 K": [0.042, 0.42, 4.1, null], "600 K": [0.041, 0.41, 4.0, null], "900 K": [0.04, 0.4, 3.9, null]}}, "fermi_level_above_the_conduction_band_bottom_eV": {"300 K": [-0.06, 0.0, 0.12, null], "600 K": [-0.19, -0.06, 0.1, null], "900 K": [-0.33, -0.14, 0.07, null]}, "conductivity_mass_in_electron_masses": {"300 K": [0.64, 0.64, 0.65, null], "600 K": [0.65, 0.65, 0.66, null], "900 K": [0.67, 0.67, 0.68, null]}, "seebeck_mass_in_electron_masses": {"300 K": [0.63, 0.63, 0.64, null], "600 K": [0.63, 0.63, 0.64, null], "900 K": [0.64, 0.64, 0.64, null]}, "highest_power_factor_over_relaxation_time_1e10_W_per_m_K2_s": {"300 K": 3.3, "600 K": 9.1, "900 K": 16}, "doping_at_that_power_factor_per_cm3": {"300 K": 4e+19, "600 K": 1e+20, "900 K": 2e+20}, "seebeck_coefficient_at_that_power_factor_microvolt_per_K": {"300 K": -131, "600 K": -136, "900 K": -135}, "gap_of_these_bands_eV": 8.18}, "structure": {"cell": {"a": 8.436, "b": 7.458, "c": 4.649, "beta": 92.42}, "sites": [["Li", "4g", 0, 0.1929, 0], ["S", "4i", 0.2915, 0, 0.2948], ["O", "4i", 0.1248, 0, 0.1994], ["O", "8j", 0.1267, 0.3361, 0.7642], ["F", "4i", 0.2839, 0, 0.6321]], "relaxed_in": "r²SCAN+rVV10", "starting_structure": "a measured one from the Crystallography Open Database"}, "ground_state": {"method": "r²SCAN+rVV10", "program": "dft", "energy_above_hull_meV_per_atom": 0, "magnetic_order": "none"}, "notes_on_the_results": {"notes": ["The bands are r²SCAN's, corrected by a fit to HSE06's own levels at 61 k-points. Near the edges the fit misses a point that is left out of it by about 1 meV, on average.", "The bands have a gap of 8.18 eV, against a gap of 6.91 eV in r²SCAN with spin–orbit coupling.", "Within 0.3 eV of their bottom, the conduction bands have minima at Γ (one valley).", "A null Seebeck coefficient at one doping is where the Fermi level would lie over 0.5 eV beyond the gap, which wasn't calculated.", "The remaining notes are on the crystal's structure and ground state.", "Its volume ends 10% smaller and its cell's c ends 7% shorter than in the measured structure from which it began. The calculation leaves out thermal and zero-point expansion."]}, "run_times": {"this_property": ["r²SCAN single point, 2 runs (12 atoms): 6 s (64 k-points) and 13 s (288 k-points) on 4 vCPUs (AMD EPYC).", "r²SCAN single point with band energies (12 atoms, 64 k-points, bands at 129 k-points): 7 s on 16 vCPUs (AMD EPYC).", "r²SCAN single point with band energies (12 atoms, 64 k-points, bands at 5 k-points): 6 s on 4 vCPUs (AMD EPYC).", "r²SCAN+SOC single point with band energies, 4 runs (12 atoms, 64 k-points): from 7 s (bands at 5 k-points) to 15 s (bands at 68 k-points) on 16 vCPUs (AMD EPYC), summing to 46 s.", "Gaussian-process model of a hybrid's correction to the bands, 3 runs: 1 s each on 4 vCPUs (Intel Xeon), summing to 3 s.", "HSE06+SOC single point with band energies, 2 runs (12 atoms, 36 k-points, light settings): 46 s (bands at 20 k-points) and 51 s (bands at 27 k-points) on 16 vCPUs (AMD EPYC).", "BoltzTraP2, band interpolation and Boltzmann transport (12 atoms, 7 bands, 142 irreducible k-points): 6 s on 4 vCPUs (Intel Xeon).", "BoltzTraP2, band interpolation and search for valleys (12 atoms, 7 bands, 142 irreducible k-points): 3 s on 4 vCPUs (Intel Xeon).", "Together these used 42 vCPU-minutes."]}}